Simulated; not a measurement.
{"formula": "Ca2SiB2O7", "space_group": "P-42_1m", "property": "point defect", "of": {"defect": "F on O's site", "site": ["O", "4e", 0.3559, 0.8559, 0.7513]}, "method": {"name": "r²SCAN supercell at one k-point, searched from several starting structures in PBEsol, corrected for its size, and set against HSE06's band edges", "program": "VASP 6.6.1, with our DFT code for the band edges and the permittivity, and pydefect 0.10.1 for the correction"}, "notes": ["Charges from +1 to −1 were calculated, in a supercell of 96 atoms whose images lie 10.0 Å apart. There, at one mean-value k-point, away from Γ, VASP relaxed twelve defect structures with PBEsol, and then, with r²SCAN, the best at each charge that the defect held. A relaxation stops, often at its first step in the second functional, once it is predicted to gain under 4 meV more in the first or 8 meV in the second, and that gain is counted. One that runs out of steps may have up to 50 meV left. The size correction (after Kumagai and Oba) uses a static permittivity of 7.6 to 9.4 by axis. Of three sites it is on the one that is lowest at a charge of +1, by 0.47 and 0.68 eV in PBEsol. Its other charges were started only there, and on another site its levels may differ.", "The remaining notes are on the crystal's structure and ground state.", "The gap in r²SCAN is typically 20 to 30% too narrow, by our tests."], "caution": "Some of these results are doubtful; see the notes after them.", "values": {"host_band_gap_eV": 7.72, "stable_charges": [1, -1], "transition_levels": [{"charges": "+1/-1", "above_valence_band_eV": 6.07, "below_conduction_band_eV": 1.65}], "formation_energy_with_fermi_level_at_valence_band_top_eV": {"+1": -3.16, "0": 3.35, "-1": 8.99}, "formation_energy_with_fermi_level_in_mid_gap_eV": 0.7, "growth_for_these_energies": {"favours_the_defect": "most", "chemical_potentials_from_elements_at_0_K_eV": {"F": -4.91, "O": -4.33}, "in_equilibrium_with": ["solid CaSiO₃ from the Materials Project", "solid B₆O from the Materials Project", "solid CaF₂ from the Materials Project", "solid CaSi₂B₂O₈ from the Materials Project"]}, "capture_of_a_carrier": {"charge_before": -1, "captures": "hole", "zero_phonon_line_eV": 5.64, "relaxation_energy_eV": 2.59, "mean_phonon_energy_meV": 84, "huang_rhys_factor": 30.9, "classical_barrier_to_nonradiative_capture_eV": 0.9, "emission_peak_if_radiative_eV": 3.05, "emission_width_at_300_K_eV": 1.14}}, "structure": {"cell": {"a": 7.103, "c": 4.806}, "sites": [["Ca", "4e", 0.1604, 0.6604, 0.4895], ["Si", "2a", 0, 0, 0], ["B", "4e", 0.3671, 0.8671, 0.0381], ["O", "2c", 0, 0.5, 0.8413], ["O", "4e", 0.3559, 0.8559, 0.7513], ["O", "8f", 0.0788, 0.1763, 0.813]], "relaxed_in": "r²SCAN", "starting_structure": "a measured one from the Crystallography Open Database"}, "ground_state": {"method": "r²SCAN", "program": "our DFT code", "energy_above_hull_meV_per_atom": 0, "magnetic_order": "none"}, "notes_on_the_results": {"notes": ["Aligned by the mean electrostatic potential, HSE06's valence-band top lies 0.83 eV below r²SCAN's, and its conduction-band bottom 0.28 eV above r²SCAN's, whose gap is 6.62 eV with the supercell's settings. Unless it is said below, a deep level stays put while those edges move, so its depth changes by that edge's shift.", "The level (+1/−1) takes more than one electron at once (negative U), and there the charge 0 lies 0.43 eV higher.", "At a charge of +1, it has 1 B at 1.49 Å, where O had 1 B at 1.38 Å. At a charge of −1, it has 3 Ca at 2.13 to 2.31 Å, 1 B at 2.36 Å and 1 O at 2.47 Å, where O had 1 B at 1.38 Å and 2 Ca at 2.33 to 2.46 Å, and lies 0.7 Å off the site.", "At a charge of −1 the defect can capture a hole from the valence-band top, which frees 5.64 eV. The atoms then move, by 3.6 amu^½ Å in mass-weighted distance, and give 2.59 eV to phonons, so the emission peaks at 3.05 eV. Of that relaxation, 0.42 eV is the correction for the cell's size, mostly for the ions' polarisation beyond it. The motion and its forces are only those within the cell. By the forces that set off that motion, the phonons' mean energy is 84 meV, and so the Huang–Rhys factor is 31. That makes the band 1.10 eV wide at half its height in the cold, and 1.14 eV at 300 K. The two states' parabolas cross 0.90 eV up, which is the classical barrier to capture without light. Any error in HSE06's gap passes into these energies. This capture is at the level (0/−1), 5.64 eV above the valence-band top and 2.08 eV below the conduction-band bottom. That isn't among the levels above, since the state at a charge of 0 misses being stable by 0.43 eV where it comes nearest. In that state, with one unpaired electron and 66% of the atoms' spin on one B, it has 3 Ca at 2.19 to 2.24 Å, 1 B at 2.35 Å and 3 O at 2.51 to 2.60 Å, where O had 1 B at 1.38 Å and 1 Ca at 2.33 Å, and lies 0.7 Å off the site. Stiff modes rule the phonons' mean energy, so the Huang–Rhys factor is a lower bound. The hole is taken from its band's edge, though by this method it first traps itself in this crystal, by 1.10 eV, which would lower the zero-phonon line by as much. In our tests in GaN, this method's emission peaks were 0.15 to 0.9 eV too low.", "F₂ and O₂ are taken as no richer than at 1000 K and 1 bar, and all else is at 0 K. With the Fermi level less than 3.16 eV above the valence-band top its energy is below zero, so it would form until it had pushed the Fermi level back.", "Only the nearest neighbours are listed, so longer bonds may be left out. HSE06 often makes so wide a gap too narrow, by a few tenths of an eV or, in the widest, by over 2 eV, so levels may lie further from one edge or both than is given, and one just inside the true gap may be missed. The edges' error also passes into the formation energies of charged states, and of those with a shallow or localised carrier."], "on_the_method": {"known_error": "Twenty donors' levels were 0.15 eV from measured ones on average, but the seven deeper than 0.1 eV were 0.4 off and the worst 1.4; formation energies were 0.5 eV off for Schottky and Frenkel pairs, nearly all in halides, and a like calculation of neutral oxygen vacancies was 0.8 eV off."}}, "run_times": {"this_property": ["Our DFT code, r²SCAN single point (24 atoms, 48 k-points): 16 s on 4 vCPUs (Intel Xeon).", "Our DFT code, HSE06 single point with band energies (24 atoms, 36 k-points, bands at 1 k-point): 24 s on 16 vCPUs (AMD EPYC).", "Our DFT code, r²SCAN single point with band energies (24 atoms, 108 k-points, bands at 4 k-points): 21 s on 4 vCPUs (Intel Xeon).", "Our DFT code, r²SCAN DFPT Γ-point phonons, permittivity and Born charges with their ground state (24 atoms, 48 k-points, further k-points of its own for the field's response): 52 s on 16 vCPUs (AMD EPYC).", "pydefect, finite-size charge corrections, 12 runs: 1 to 2 s each on 4 vCPUs (AMD EPYC), summing to 15 s.", "Its runs, timed or not, include those on the perfect crystal, and any on an element, but not those behind its hull of competing phases."]}}